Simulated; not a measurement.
{"formula": "BaNi2Ir", "space_group": "R3m", "property": "a calculation that gave no result", "of": {"calculation": "magnetocrystalline anisotropy", "settings": {"functional": "r2SCAN", "self-consistent": false}}, "method": {"name": "magnetocrystalline anisotropy, for the crystal as relaxed in r²SCAN", "program": "dft"}, "caution": "The crystal's structure or ground state is in some doubt; see the notes after the results.", "structure": {"cell": {"a": 4.203, "c": 16.512}, "sites": [["Ba", "3a", 0, 0, 0], ["Ni", "3a", 0, 0, 0.1759], ["Ni", "3a", 0, 0, 0.4957], ["Ir", "3a", 0, 0, 0.8192]], "relaxed_in": "r²SCAN", "starting_structure": "a calculated one from the Alexandria database"}, "ground_state": {"method": "r²SCAN", "program": "dft", "energy_above_hull_meV_per_atom": 43, "magnetic_order": "ferromagnetic", "kind_of_order_is_decided_in_this_method": false}, "notes_on_the_results": {"notes": ["The anisotropy is not settled, since the finest k-mesh gives K = 1.32 MJ/m³, but only to within about 0.62. Spin–orbit coupling is added to the collinear state by second variation. In r²SCAN the spin moments within atomic spheres are Ni1 0.21, Ni2 0.34, Ir 0.25 μB. The net spin moment gives μ₀M = 0.10 T. The magnetic atoms are taken to be those of Ni1, Ni2 and Ir. The finest k-mesh has 13,500 points, with 58 empty bands and a smearing of 0.1 eV.", "The remaining notes are on the crystal's structure and ground state.", "Another structure of this formula, one from Alexandria in space group R-3m, lies 17 meV per atom below the crystal.", "The magnetic order is undecided, since the lowest states are too close to rank with confidence. DFT often gives a metal weak moments that the real one lacks, so this one's may not be real.", "Spin–orbit coupling takes the ground state's density of states at the Fermi level from 0.82 to 0.60 per eV per atom. So large a change may come from a sharp peak, and is then unreliable."]}, "run_times": {"this_calculation": ["r²SCAN single point with force-theorem magnetic anisotropy (4 atoms, 500 k-points, spin-polarised): 74 s on 4 vCPUs (Intel Xeon).", "r²SCAN single point with force-theorem magnetic anisotropy, 2 runs (4 atoms, 500 k-points, spin-polarised): 42 s (4,000-point k-mesh for the non-self-consistent bands) and 2.6 min (13,500-point k-mesh for the non-self-consistent bands) on 16 vCPUs (AMD EPYC).", "pymatgen, Ewald sums of magnetic dipoles: 1 s on 4 vCPUs (Intel Xeon).", "Together these used 58 vCPU-minutes."]}}